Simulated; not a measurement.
{"material": "amorphous Si₆₇Ca₃₃ oxynitride with 59% N", "family": "silicate glasses and oxynitrides", "design": {"base": "Si", "second": "Ca", "second_percent": 33, "third": null, "third_percent": 0, "fourth": null, "fourth_percent": 0, "nitrogen": 59}, "nominal_atomic_percent": {"Ca": 14.41, "N": 33.23, "O": 23.09, "Si": 29.26}, "method": "One cell of this glass, which learned potentials quenched from the melt and DFT then relaxed. One cell's values scatter about the glass's. Springs kept the hot anions from pairing. So fast a quench leaves more disorder than a real glass has, and the composition may really crystallise or unmix. VASP then calculated the cells in r²SCAN+rVV10 at one k-point, without spin. A cell counts as relaxed if no force is over 0.15 eV/Å. A learned potential proposes how the ions follow a strain or a field, and directions in which it slides are pinned. That can leave one cell's modulus a fifth too high. The moduli are Voigt's averages, an upper bound. Neighbours are counted within 1.32 times the cation's usual distance to its three nearest anions, and their means are over the cations. The mean bond length averages each kind of bond's median. The formation energy is from the elements' crystals and molecules, whose runs had their own cutoff and k-meshes, with no correction. The electrons' responses are plain r²SCAN's. The spectrum is of independent electrons on a finer mesh, with the empty bands raised by HSE06's shift. Tauc's line is fitted where α is 30,000 to 200,000 per cm, and no gap is given where it ends well below the cells' lowest transitions. The index is at 633 nm, from ε∞ in a finite field, with that spectrum's dispersion.", "check_against_measurements": {"summary": "Against measurements on dense films and bulk glasses of oxides and oxynitrides, this method's mean error, and its root-mean-square error in a change, were: density 1% low and 5% (45 cases); Young's modulus 18% low and 21% (29 cases); index 1% high and 3% (34 cases); dielectric constant κ 3% low and 37% (76 cases); Tauc gap 13% low and 23% (31 cases, and 1 with no value). Over amorphous materials of all sorts, they were 1% high and 2% for 50 bond lengths, and 1% high and 13% for 53 coordination numbers. No formation energy or thermal conductivity was compared.", "properties": {"density": {"bar": "met", "least_change_taken_as_resolved": "12%"}, "Young's modulus": {"bar": "missed, with an error in a change of 21% (23% among films), against a bar of 11% and 64% for predicting no change", "least_change_taken_as_resolved": "26%"}, "refractive index": {"bar": "missed, with an error in a change of 4.1% among films, against a bar of 3.5% and 19% for predicting no change", "least_change_taken_as_resolved": "7%"}, "dielectric constant κ": {"bar": "missed, with an error in a change of 37% (45% among films), against a bar of 15% and 90% for predicting no change", "least_change_taken_as_resolved": "45%"}, "Tauc gap": {"bar": "missed, with an error in a change of 23%, against a bar of 9% and 39% for predicting no change", "least_change_taken_as_resolved": "26%"}, "mean bond length": {"bar": "missed, with an error in a change of 2.7% among films, against a bar of 2% and 22% for predicting no change", "least_change_taken_as_resolved": "4%"}, "mean coordination number": {"bar": "missed, with an error in a change of 13% (15% among films), against a bar of 10% and 69% for predicting no change", "least_change_taken_as_resolved": "17%"}}}, "atoms_in_the_cell": {"Ca": 15, "N": 34, "O": 24, "Si": 30}, "density_g_per_cm3": 2.878, "youngs_modulus_gpa": 110.568, "mean_coordination": 4.622, "mean_bond_length_angstrom": 2.018, "formation_energy_ev_per_atom": -2.009, "static_dielectric_constant": 10.005, "refractive_index": 1.86, "tauc_gap_ev": 4.816, "bulk_modulus_gpa": 90.011, "shear_modulus_gpa": 42.681, "electronic_dielectric_constant": 3.367, "hse06_gap_between_levels_at_gamma_ev": 4.099, "failures": [], "structure_from_the_learned_potential": {"cubic_cell_side_angstrom": 10.999, "positions_angstrom": {"Ca": [[8.91, 6.545, 1.58], [7.296, 1.19, 2.242], [0.361, 0.868, 8.678], [5.01, 9.303, 0.522], [9.224, 4.099, 6.991], [3.456, 1.556, 0.672], [10.528, 1.389, 4.963], [1.185, 8.87, 0.722], [6.202, 7.37, 7.477], [8.337, 4.113, 3.521], [10.34, 7.55, 7.005], [1.042, 6.362, 3.247], [3.151, 4.898, 10.75], [2.358, 8.64, 5.781], [8.66, 9.428, 10.22]], "N": [[1.219, 1.956, 3.423], [4.88, 4.547, 4.593], [2.117, 2.111, 6.625], [3.447, 6.934, 4.584], [2.599, 1.046, 9.406], [2.118, 4.339, 4.175], [5.699, 9.604, 7.232], [5.469, 3.869, 10.355], [9.472, 2.073, 9.202], [3.902, 0.995, 4.815], [2.54, 8.957, 9.707], [6.242, 7.897, 5.067], [7.424, 5.279, 5.793], [4.474, 9.524, 4.499], [8.749, 1.524, 6.704], [2.594, 10.493, 7.209], [6.509, 0.23, 5.259], [9.592, 7.152, 10.475], [10.183, 8.187, 2.538], [0.247, 10.749, 2.15], [6.978, 5.979, 9.276], [2.91, 10.782, 2.344], [4.764, 1.385, 7.476], [10.534, 4.39, 10.71], [8.849, 10.666, 1.358], [10.327, 2.196, 0.881], [6.348, 3.425, 2.214], [9.835, 5.731, 8.39], [4.623, 6.883, 0.045], [1.797, 3.707, 1.315], [5.267, 4.712, 7.456], [6.376, 2.672, 5.585], [8.986, 7.473, 5.208], [2.636, 4.896, 6.435]], "O": [[0.026, 3.579, 5.807], [4.692, 10.522, 9.476], [1.454, 7.656, 7.572], [5.419, 0.066, 2.284], [2.456, 7.146, 1.648], [3.416, 6.287, 8.661], [8.506, 1.857, 4.059], [1.487, 10.833, 4.801], [4.233, 5.227, 2.105], [7.327, 3.278, 8.304], [0.483, 7.978, 4.894], [8.333, 8.083, 8.251], [1.241, 6.452, 9.964], [7.998, 3.268, 0.204], [7.558, 6.18, 3.296], [9.615, 9.997, 4.185], [4.958, 7.81, 2.489], [3.81, 2.806, 2.677], [3.143, 3.585, 8.687], [10.36, 4.684, 2.384], [6.959, 5.622, 0.816], [7.089, 0.562, 8.77], [10.777, 10.691, 10.496], [6.91, 8.192, 10.932]], "Si": [[8.597, 6.717, 9.1], [1.528, 0.346, 3.113], [0.115, 3.751, 1.239], [7.666, 1.505, 5.42], [5.626, 10.988, 8.186], [6.594, 4.01, 0.637], [2.185, 3.196, 2.896], [10.026, 8.321, 4.27], [7.569, 6.714, 4.809], [10.33, 0.493, 0.869], [4.948, 3.985, 2.95], [2.185, 7.457, 8.96], [2.57, 0.575, 5.885], [1.629, 3.634, 5.765], [3.599, 4.906, 7.78], [5.242, 1.398, 5.776], [9.488, 2.994, 10.574], [9.81, 9.861, 2.524], [4.239, 10.868, 3.416], [5.898, 9.623, 5.566], [3.37, 5.309, 4.907], [6.035, 4.329, 5.871], [6.247, 4.37, 8.915], [4.032, 6.777, 1.606], [4.762, 7.878, 4.123], [8.121, 1.781, 8.264], [10.649, 5.9, 9.898], [3.195, 1.996, 8.097], [6.271, 6.7, 10.767], [3.012, 10.391, 8.88]]}}, "structure_relaxed_by_dft": {"cubic_cell_side_angstrom": 10.995, "positions_angstrom": {"Ca": [[8.878, 6.578, 1.574], [7.29, 1.154, 2.273], [0.371, 0.895, 8.681], [5.015, 9.284, 0.496], [9.221, 4.099, 6.979], [3.574, 1.517, 0.701], [10.525, 1.388, 4.985], [1.248, 8.938, 0.773], [6.234, 7.373, 7.467], [8.345, 4.113, 3.509], [10.344, 7.553, 7.01], [1.029, 6.362, 3.221], [3.125, 4.889, 10.75], [2.348, 8.628, 5.785], [8.673, 9.417, 10.215]], "N": [[1.226, 1.96, 3.457], [4.872, 4.544, 4.591], [2.133, 2.115, 6.628], [3.454, 6.94, 4.58], [2.619, 1.047, 9.413], [2.11, 4.344, 4.174], [5.715, 9.604, 7.218], [5.452, 3.862, 10.344], [9.475, 2.094, 9.186], [3.893, 0.979, 4.815], [2.555, 8.96, 9.732], [6.254, 7.895, 5.057], [7.42, 5.278, 5.798], [4.492, 9.519, 4.475], [8.745, 1.515, 6.703], [2.576, 10.479, 7.213], [6.511, 0.231, 5.222], [9.595, 7.148, 10.465], [10.192, 8.183, 2.541], [0.227, 10.762, 2.16], [6.972, 5.971, 9.265], [2.879, 10.754, 2.348], [4.766, 1.376, 7.467], [10.531, 4.387, 10.701], [8.834, 10.654, 1.355], [10.3, 2.207, 0.89], [6.335, 3.405, 2.21], [9.84, 5.727, 8.379], [4.62, 6.874, 0.034], [1.779, 3.73, 1.331], [5.26, 4.711, 7.447], [6.375, 2.669, 5.571], [8.994, 7.447, 5.219], [2.632, 4.901, 6.432]], "O": [[0.026, 3.567, 5.813], [4.696, 10.515, 9.466], [1.451, 7.672, 7.593], [5.371, 0.101, 2.243], [2.466, 7.16, 1.655], [3.416, 6.294, 8.663], [8.519, 1.864, 4.06], [1.472, 10.819, 4.807], [4.221, 5.218, 2.098], [7.319, 3.277, 8.288], [0.487, 7.969, 4.89], [8.331, 8.075, 8.247], [1.251, 6.44, 9.971], [7.981, 3.257, 0.191], [7.553, 6.174, 3.295], [9.585, 9.979, 4.187], [4.978, 7.801, 2.479], [3.798, 2.8, 2.676], [3.135, 3.594, 8.686], [10.339, 4.709, 2.381], [6.954, 5.606, 0.808], [7.09, 0.563, 8.782], [10.767, 10.707, 10.491], [6.917, 8.175, 10.932]], "Si": [[8.599, 6.703, 9.096], [1.509, 0.349, 3.124], [0.101, 3.763, 1.238], [7.665, 1.503, 5.416], [5.632, 10.985, 8.177], [6.579, 3.993, 0.631], [2.171, 3.199, 2.895], [10.018, 8.306, 4.27], [7.571, 6.705, 4.813], [10.309, 0.507, 0.872], [4.939, 3.981, 2.95], [2.191, 7.463, 8.981], [2.558, 0.571, 5.889], [1.633, 3.631, 5.761], [3.595, 4.916, 7.778], [5.238, 1.394, 5.76], [9.479, 3.002, 10.568], [9.797, 9.854, 2.522], [4.216, 10.859, 3.408], [5.91, 9.618, 5.55], [3.362, 5.315, 4.904], [6.03, 4.326, 5.868], [6.237, 4.364, 8.904], [4.04, 6.771, 1.598], [4.774, 7.872, 4.114], [8.12, 1.782, 8.263], [10.65, 5.895, 9.892], [3.207, 2.002, 8.105], [6.266, 6.686, 10.752], [3.007, 10.388, 8.884]]}}, "run_times": ["melt and quench on the learned potential PET-MAD-S 1.6 (with VASP's single points, to correct its pressure), 6 runs (96 to 103 atoms): 2,657 to 6,745 s each on 4 vCPUs (AMD EPYC, Intel Xeon).", "r²SCAN+rVV10 relaxation in VASP, 6 runs (96 to 103 atoms): 346 to 2,008 s each on 16 vCPUs (AMD EPYC, Intel Xeon).", "r²SCAN response to a field in VASP, 4 runs (101 to 103 atoms): 794 to 1,054 s each on 16 vCPUs (Intel Xeon).", "r²SCAN+rVV10 force constants in VASP, 4 runs (101 to 103 atoms): 398 to 1,311 s each on 16 vCPUs (AMD EPYC, Intel Xeon).", "r²SCAN+rVV10 elastic constants in VASP, 6 runs (96 to 103 atoms): 617 to 1,180 s each on 16 vCPUs (AMD EPYC, Intel Xeon).", "HSE06 levels in VASP, 4 runs (101 to 103 atoms): 101 to 228 s each on 16 vCPUs (AMD EPYC, Intel Xeon).", "r²SCAN optical spectrum in VASP, 4 runs (101 to 103 atoms): 395 to 760 s each on 16 vCPUs (AMD EPYC, Intel Xeon)."]}